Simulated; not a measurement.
{"formula": "LiSr3SbO6", "space_group": "R-3c", "property": "quasiparticle band gap", "method": {"name": "G₀W₀ from r²SCAN, without phonons or spin–orbit coupling, but for the values that name the coupling", "program": "dft", "known_error": "In our tests on 25 oxides such as SnO₂, CaO and LaAlO₃, G₀W₀ from r²SCAN missed 12 measured band gaps by 0.4 eV on average, either way, and lay 0.3 above 13 edges of absorption."}, "notes": ["For the gap with spin–orbit coupling, each band edge is moved as the coupling moves it in r²SCAN.", "Excitons absorb light below this gap: by some tens of meV in a covalent semiconductor, by up to several tenths of an eV in an oxide, and by 1 to 4 eV where molecular ions or separate groups, such as NO₂⁻ or VO₄³⁻, hold them.", "The DFT code gives the quasiparticle levels, and our own scripts extrapolate them in plane waves and k-points and interpolate them onto a denser mesh of k-points.", "Coordinates of k are in the reciprocal axes of the conventional cell."], "structure": {"cell": {"a": 9.785, "c": 11.204}, "sites": [["Li", "6a", 0, 0, 0.25], ["Sr", "18e", 0.3517, 0, 0.25], ["Sb", "6b", 0, 0, 0], ["O", "36f", 0.0236, 0.1757, 0.3953]], "relaxed_in": "r²SCAN", "starting_structure": "a calculated one from the Materials Project"}, "values": {"band_gap_eV": 5.86, "gap_type": "indirect", "valence_top_at": "zone-boundary point k = (0.5, 0.5, 0)", "conduction_bottom_at": "Γ", "least_direct_gap_eV": 6.21, "least_direct_gap_at": "Γ", "numerical_error_eV": 0.08, "quasiparticle_weight_at_valence_top": 0.78, "quasiparticle_weight_at_conduction_bottom": 0.85, "gap_between_the_same_states_in_r²SCAN_eV": 4.06, "gap_between_the_same_states_with_bare_exchange_eV": 13.4, "band_gap_with_spin_orbit_eV": 5.86, "least_direct_gap_with_spin_orbit_eV": 6.21}, "ground_state": {"method": "r²SCAN", "program": "dft", "energy_above_hull_meV_per_atom": 0, "band_gap_eV": 4.06, "band_gap_with_spin_orbit_eV": 4.06, "magnetic_order": "none"}, "notes_on_the_results": {"notes": ["On 16 k-points, with the screening and the empty bands cut off at 100 eV, G₀W₀'s gap is an unconverged 5.43 eV. Extrapolating the mesh, from 8 and 16 points, changes that by −0.01 eV. Extrapolating the basis, by runs with harder PAW files and cutoffs of up to 260 eV on a coarser mesh, and by a remainder that is fitted to higher cutoffs in small cells, changes it by +0.43 eV. The numerical error is about ±0.08 eV, mostly from the basis.", "Spin–orbit coupling changes r²SCAN's gap by under 0.02 eV."]}, "run_times": {"this_property": ["G₀W₀@r²SCAN quasiparticle energies with their ground state, 3 runs (22 atoms): from 10 s (4 k-points, 787 bands, 100 eV screening cutoff) to 43 s (4 k-points, 847 bands, 105 eV screening cutoff) on 4 vCPUs, summing to 84 s.", "G₀W₀@r²SCAN quasiparticle energies with their ground state, 2 runs (22 atoms): 11 s (16 k-points, 787 bands, 100 eV screening cutoff) and 13 s (4 k-points, 1,580 bands, 165 eV screening cutoff) on 16 vCPUs (AMD EPYC).", "G₀W₀@r²SCAN quasiparticle energies with their ground state (22 atoms, 4 k-points, 3,038 bands, 260 eV screening cutoff): 36 s on 60 vCPUs (AMD EPYC).", "r²SCAN single point with band energies (22 atoms, 32 k-points, bands at 1 k-point): 6 s on 4 vCPUs (AMD EPYC).", "r²SCAN+SOC single point with band energies (22 atoms, 32 k-points, with a search for the band edges over many further k-points): 14 s on 16 vCPUs (AMD EPYC).", "Together these used 52 vCPU-minutes."]}}